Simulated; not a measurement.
{"material": "amorphous In₀.₆Si₀.₄O₁.₇ on GaN", "family": "amorphous insulators on GaN and silicon carbide", "design": {"channel": "GaN", "host": "In", "guest": "Si", "share": 0.4, "nitrogen": 0}, "what": "one periodic stack of amorphous In₀.₆Si₀.₄O₁.₇ and GaN(0001), with two interfaces", "formula": "Ga120In28H18N120O89Si19", "method": "Quenched from the melt with the learned potential PET-MAD, and partly relaxed in r²SCAN with the channel's inner planes held. The barriers use this stack's line-up, HSE06 edges for the channel, and dielectric-dependent PBE0 edges for the vibrating glass. The channel is two mirrored halves, whose backs are capped with hydrogen and face each other across a gap.", "check_against_measurements": {"summary": "Barriers for holes were compared with 18 photoemission values from three groups, mostly of simple oxides on GaN. A change of insulator within one group's values was 0.63 eV off, against 1.03 eV for predicting no change, but among the metal oxides alone it was hardly better than predicting no change. Barriers for electrons failed the same check (1.6 eV off, no better than no change), and oxynitrides, the interface's own dipole and the other properties are unchecked.", "properties": {"barrier for holes": {"bar": "missed, with an error in a change of 0.63 eV, where 0.5 was allowed and predicting no change gives 1.03", "least_change_taken_as_resolved": "0.65 eV"}}, "failed": {"barrier for electrons": "an error in a change of 1.63 eV, against a bar of 0.50 and 1.60 for predicting no change"}}, "known_limit": "Against 12 measured cases on GaN and SiC, ten of this method's conduction edges were within about 0.8 eV, as often high as low. MgO's was about 3 eV too low, and that of an oxide of Al and Ti 1.5 eV too high. So a change in the barrier for electrons between insulators was no better than predicting none.", "caveats": ["By our own rule, a cell is partly crystallised if its cations' strongest Bragg peak is over half a perfect crystal's. Glassy ones have 0.15 to 0.4 of it, and some lie between.", "The hybrid's gaps of these glasses can miss those of real films by about 2 eV either way. Silica's is 9.9 eV against a measured 8.9 (Afanas'ev and Stesmans, 2000), and MgO's barriers on GaN are 2.3 eV for holes and 0.1 for electrons, against a measured 1.2 and 2.8 (Supardan and colleagues, 2019)."], "quench_ps": 14.1, "partly_crystallised": false, "strongest_bragg_peak_of_the_cations": 0.17, "barriers_ev": {"electrons": 0.227, "holes": 1.199}, "r2scan_gap_at_one_k_point_ev": 2.083, "largest_force_left_ev_angstrom": 0.145, "structure_from_learned_potential": {"lattice_angstrom": [[9.567, 5.524, 0.0], [-9.567, 5.524, 0.0], [0.0, 0.0, 47.503]], "sites_fractional": [["Ga", 0.007, 0.5027, 0.5899], ["Ga", 0.1613, 0.8316, 0.5896], ["Ga", 0.9989, 0.0004, 0.5905], ["Ga", 0.1691, 0.33, 0.5895], ["Ga", 0.3354, 0.6722, 0.5892], ["Ga", 0.3331, 0.1645, 0.5906], ["Ga", 0.4935, 0.4964, 0.59], ["Ga", 0.6679, 0.8372, 0.5902], ["Ga", 0.4996, 0.0027, 0.592], ["Ga", 0.6619, 0.3308, 0.5915], ["Ga", 0.8274, 0.6694, 0.592], ["Ga", 0.8317, 0.1696, 0.59], ["N", 0.1671, 0.6681, 0.5753], ["N", 0.3314, 0.9964, 0.5773], ["N", 0.1675, 0.1636, 0.5766], ["N", 0.3301, 0.5022, 0.5766], ["N", 0.5037, 0.8396, 0.5773], ["N", 0.4992, 0.3331, 0.5766], ["N", 0.6615, 0.666, 0.5774], ["N", 0.8332, 0.003, 0.5769], ["N", 0.6639, 0.1684, 0.5768], ["N", 0.8331, 0.501, 0.5805], ["N", 0.9934, 0.8301, 0.577], ["N", 0.0028, 0.334, 0.5771], ["Ga", 0.1669, 0.667, 0.5353], ["Ga", 0.3335, 0.9994, 0.5363], ["Ga", 0.1669, 0.1658, 0.5358], ["Ga", 0.3328, 0.5004, 0.5357], ["Ga", 0.5008, 0.8349, 0.5361], ["Ga", 0.4999, 0.333, 0.536], ["Ga", 0.666, 0.6666, 0.5362], ["Ga", 0.8335, 0.0005, 0.536], ["Ga", 0.6659, 0.1667, 0.5361], ["Ga", 0.8331, 0.5002, 0.537], ["Ga", 0.999, 0.8327, 0.5361], ["Ga", 0.0005, 0.3333, 0.536], ["N", 0.0, 0.5, 0.5225], ["N", 0.1667, 0.8333, 0.5225], ["N", 0.0, 0.0, 0.5225], ["N", 0.1667, 0.3333, 0.5225], ["N", 0.3333, 0.6667, 0.5225], ["N", 0.3333, 0.1667, 0.5225], ["N", 0.5, 0.5, 0.5225], ["N", 0.6667, 0.8333, 0.5225], ["N", 0.5, 0.0, 0.5225], ["N", 0.6667, 0.3333, 0.5225], ["N", 0.8333, 0.6667, 0.5225], ["N", 0.8333, 0.1667, 0.5225], ["Ga", 0.0, 0.5, 0.4813], ["Ga", 0.1667, 0.8333, 0.4813], ["Ga", 0.0, 0.0, 0.4813], ["Ga", 0.1667, 0.3333, 0.4813], ["Ga", 0.3333, 0.6667, 0.4813], ["Ga", 0.3333, 0.1667, 0.4813], ["Ga", 0.5, 0.5, 0.4813], ["Ga", 0.6667, 0.8333, 0.4813], ["Ga", 0.5, 0.0, 0.4813], ["Ga", 0.6667, 0.3333, 0.4813], ["Ga", 0.8333, 0.6667, 0.4813], ["Ga", 0.8333, 0.1667, 0.4813], ["N", 0.1667, 0.6667, 0.4678], ["N", 0.3333, 1.0, 0.4678], ["N", 0.1667, 0.1667, 0.4678], ["N", 0.3333, 0.5, 0.4678], ["N", 0.5, 0.8333, 0.4678], ["N", 0.5, 0.3333, 0.4678], ["N", 0.6667, 0.6667, 0.4678], ["N", 0.8333, 1.0, 0.4678], ["N", 0.6667, 0.1667, 0.4678], ["N", 0.8333, 0.5, 0.4678], ["N", 0.0, 0.8333, 0.4678], ["N", 1.0, 0.3333, 0.4678], ["Ga", 0.1667, 0.6667, 0.4266], ["Ga", 0.3333, 1.0, 0.4266], ["Ga", 0.1667, 0.1667, 0.4266], ["Ga", 0.3333, 0.5, 0.4266], ["Ga", 0.5, 0.8333, 0.4266], ["Ga", 0.5, 0.3333, 0.4266], ["Ga", 0.6667, 0.6667, 0.4266], ["Ga", 0.8333, 1.0, 0.4266], ["Ga", 0.6667, 0.1667, 0.4266], ["Ga", 0.8333, 0.5, 0.4266], ["Ga", 0.0, 0.8333, 0.4266], ["Ga", 1.0, 0.3333, 0.4266], ["N", 0.0, 0.5, 0.4132], ["N", 0.1667, 0.8333, 0.4132], ["N", 0.0, 0.0, 0.4132], ["N", 0.1667, 0.3333, 0.4132], ["N", 0.3333, 0.6667, 0.4132], ["N", 0.3333, 0.1667, 0.4132], ["N", 0.5, 0.5, 0.4132], ["N", 0.6667, 0.8333, 0.4132], ["N", 0.5, 0.0, 0.4132], ["N", 0.6667, 0.3333, 0.4132], ["N", 0.8333, 0.6667, 0.4132], ["N", 0.8333, 0.1667, 0.4132], ["Ga", 0.0, 0.5, 0.372], ["Ga", 0.1667, 0.8333, 0.372], ["Ga", 0.0, 0.0, 0.372], ["Ga", 0.1667, 0.3333, 0.372], ["Ga", 0.3333, 0.6667, 0.372], ["Ga", 0.3333, 0.1667, 0.372], ["Ga", 0.5, 0.5, 0.372], ["Ga", 0.6667, 0.8333, 0.372], ["Ga", 0.5, 0.0, 0.372], ["Ga", 0.6667, 0.3333, 0.372], ["Ga", 0.8333, 0.6667, 0.372], ["Ga", 0.8333, 0.1667, 0.372], ["N", 0.1667, 0.6667, 0.3585], ["N", 0.3333, 1.0, 0.3585], ["N", 0.1667, 0.1667, 0.3585], ["N", 0.3333, 0.5, 0.3585], ["N", 0.5, 0.8333, 0.3585], ["N", 0.5, 0.3333, 0.3585], ["N", 0.6667, 0.6667, 0.3585], ["N", 0.8333, 1.0, 0.3585], ["N", 0.6667, 0.1667, 0.3585], ["N", 0.8333, 0.5, 0.3585], ["N", 0.0, 0.8333, 0.3585], ["N", 1.0, 0.3333, 0.3585], ["H", 0.3333, 1.0, 0.337], ["H", 0.1667, 0.1667, 0.337], ["H", 0.3333, 0.5, 0.337], ["H", 0.5, 0.8333, 0.337], ["H", 0.6667, 0.6667, 0.337], ["H", 0.6667, 0.1667, 0.337], ["H", 0.8333, 0.5, 0.337], ["H", 0.0, 0.8333, 0.337], ["H", 1.0, 0.3333, 0.337], ["Ga", 0.9992, 0.4963, 0.9999], ["Ga", 0.1667, 0.831, 0.9987], ["Ga", 0.0004, 0.9989, 0.9991], ["Ga", 0.167, 0.3314, 0.001], ["Ga", 0.3322, 0.6619, 0.0033], ["Ga", 0.3338, 0.1638, 0.9988], ["Ga", 0.4996, 0.4967, 0.9999], ["Ga", 0.6612, 0.8253, 0.0008], ["Ga", 0.4999, 0.9956, 0.9992], ["Ga", 0.6686, 0.3292, 0.9985], ["Ga", 0.8349, 0.6666, 0.9983], ["Ga", 0.8341, 0.1654, 0.0022], ["N", 0.1644, 0.6634, 0.0134], ["N", 0.3339, 0.9973, 0.0127], ["N", 0.1677, 0.1643, 0.0132], ["N", 0.3336, 0.4953, 0.0147], ["N", 0.4996, 0.8312, 0.0147], ["N", 0.5012, 0.3308, 0.0124], ["N", 0.6674, 0.6621, 0.0137], ["N", 0.8301, 0.9945, 0.0128], ["N", 0.665, 0.162, 0.0135], ["N", 0.8333, 0.4985, 0.0125], ["N", 0.0018, 0.8329, 0.0131], ["N", 0.9996, 0.3319, 0.0149], ["Ga", 0.1657, 0.6665, 0.0546], ["Ga", 0.3334, 0.9995, 0.0539], ["Ga", 0.167, 0.1661, 0.0542], ["Ga", 0.3336, 0.4989, 0.0552], ["Ga", 0.5007, 0.8341, 0.0551], ["Ga", 0.5003, 0.3329, 0.0539], ["Ga", 0.6672, 0.6658, 0.0545], ["Ga", 0.8332, 0.9989, 0.0544], ["Ga", 0.666, 0.1661, 0.0545], ["Ga", 0.8331, 0.5, 0.0538], ["Ga", 0.0003, 0.8332, 0.054], ["Ga", 0.0003, 0.3338, 0.0552], ["N", 0.0, 0.5, 0.0681], ["N", 0.1667, 0.8333, 0.0681], ["N", 0.0, 0.0, 0.0681], ["N", 0.1667, 0.3333, 0.0681], ["N", 0.3333, 0.6667, 0.0681], ["N", 0.3333, 0.1667, 0.0681], ["N", 0.5, 0.5, 0.0681], ["N", 0.6667, 0.8333, 0.0681], ["N", 0.5, 0.0, 0.0681], ["N", 0.6667, 0.3333, 0.0681], ["N", 0.8333, 0.6667, 0.0681], ["N", 0.8333, 0.1667, 0.0681], ["Ga", 0.0, 0.5, 0.1093], ["Ga", 0.1667, 0.8333, 0.1093], ["Ga", 0.0, 0.0, 0.1093], ["Ga", 0.1667, 0.3333, 0.1093], ["Ga", 0.3333, 0.6667, 0.1093], ["Ga", 0.3333, 0.1667, 0.1093], ["Ga", 0.5, 0.5, 0.1093], ["Ga", 0.6667, 0.8333, 0.1093], ["Ga", 0.5, 0.0, 0.1093], ["Ga", 0.6667, 0.3333, 0.1093], ["Ga", 0.8333, 0.6667, 0.1093], ["Ga", 0.8333, 0.1667, 0.1093], ["N", 0.1667, 0.6667, 0.1228], ["N", 0.3333, 1.0, 0.1228], ["N", 0.1667, 0.1667, 0.1228], ["N", 0.3333, 0.5, 0.1228], ["N", 0.5, 0.8333, 0.1228], ["N", 0.5, 0.3333, 0.1228], ["N", 0.6667, 0.6667, 0.1228], ["N", 0.8333, 1.0, 0.1228], ["N", 0.6667, 0.1667, 0.1228], ["N", 0.8333, 0.5, 0.1228], ["N", 0.0, 0.8333, 0.1228], ["N", 1.0, 0.3333, 0.1228], ["Ga", 0.1667, 0.6667, 0.164], ["Ga", 0.3333, 1.0, 0.164], ["Ga", 0.1667, 0.1667, 0.164], ["Ga", 0.3333, 0.5, 0.164], ["Ga", 0.5, 0.8333, 0.164], ["Ga", 0.5, 0.3333, 0.164], ["Ga", 0.6667, 0.6667, 0.164], ["Ga", 0.8333, 1.0, 0.164], ["Ga", 0.6667, 0.1667, 0.164], ["Ga", 0.8333, 0.5, 0.164], ["Ga", 0.0, 0.8333, 0.164], ["Ga", 1.0, 0.3333, 0.164], ["N", 0.0, 0.5, 0.1775], ["N", 0.1667, 0.8333, 0.1775], ["N", 0.0, 0.0, 0.1775], ["N", 0.1667, 0.3333, 0.1775], ["N", 0.3333, 0.6667, 0.1775], ["N", 0.3333, 0.1667, 0.1775], ["N", 0.5, 0.5, 0.1775], ["N", 0.6667, 0.8333, 0.1775], ["N", 0.5, 0.0, 0.1775], ["N", 0.6667, 0.3333, 0.1775], ["N", 0.8333, 0.6667, 0.1775], ["N", 0.8333, 0.1667, 0.1775], ["Ga", 0.0, 0.5, 0.2187], ["Ga", 0.1667, 0.8333, 0.2187], ["Ga", 0.0, 0.0, 0.2187], ["Ga", 0.1667, 0.3333, 0.2187], ["Ga", 0.3333, 0.6667, 0.2187], ["Ga", 0.3333, 0.1667, 0.2187], ["Ga", 0.5, 0.5, 0.2187], ["Ga", 0.6667, 0.8333, 0.2187], ["Ga", 0.5, 0.0, 0.2187], ["Ga", 0.6667, 0.3333, 0.2187], ["Ga", 0.8333, 0.6667, 0.2187], ["Ga", 0.8333, 0.1667, 0.2187], ["N", 0.1667, 0.6667, 0.2322], ["N", 0.3333, 1.0, 0.2322], ["N", 0.1667, 0.1667, 0.2322], ["N", 0.3333, 0.5, 0.2322], ["N", 0.5, 0.8333, 0.2322], ["N", 0.5, 0.3333, 0.2322], ["N", 0.6667, 0.6667, 0.2322], ["N", 0.8333, 1.0, 0.2322], ["N", 0.6667, 0.1667, 0.2322], ["N", 0.8333, 0.5, 0.2322], ["N", 0.0, 0.8333, 0.2322], ["N", 1.0, 0.3333, 0.2322], ["H", 0.3333, 1.0, 0.2536], ["H", 0.1667, 0.1667, 0.2536], ["H", 0.3333, 0.5, 0.2536], ["H", 0.5, 0.8333, 0.2536], ["H", 0.6667, 0.6667, 0.2536], ["H", 0.6667, 0.1667, 0.2536], ["H", 0.8333, 0.5, 0.2536], ["H", 0.0, 0.8333, 0.2536], ["H", 1.0, 0.3333, 0.2536], ["O", 0.0175, 0.8639, 0.9156], ["O", 0.5682, 0.6521, 0.6694], ["O", 0.9164, 0.6635, 0.7482], ["O", 0.1339, 0.6582, 0.7247], ["In", 0.6154, 0.9229, 0.7946], ["O", 0.0085, 0.7438, 0.6898], ["Si", 0.4901, 0.1669, 0.6439], ["O", 0.9915, 0.3004, 0.9177], ["O", 0.2142, 0.4044, 0.8864], ["O", 0.9843, 0.9693, 0.6274], ["In", 0.7448, 0.4959, 0.8269], ["O", 0.7178, 0.5563, 0.6934], ["O", 0.9629, 0.2223, 0.8668], ["O", 0.7631, 0.6484, 0.6316], ["In", 0.3489, 0.5711, 0.8198], ["Si", 0.0046, 0.3335, 0.9508], ["In", 0.9449, 0.1497, 0.8279], ["O", 0.433, 0.6308, 0.8621], ["In", 0.3376, 0.8129, 0.9378], ["O", 0.1333, 0.7871, 0.6271], ["O", 0.4866, 0.5086, 0.9607], ["O", 0.6699, 0.3046, 0.9606], ["In", 0.5941, 0.2973, 0.7688], ["O", 0.2082, 0.2046, 0.7294], ["O", 0.4495, 0.6668, 0.9179], ["In", 0.2888, 0.1235, 0.6993], ["O", 0.1248, 0.1798, 0.8005], ["In", 0.3099, 0.0036, 0.7807], ["O", 0.4118, 0.3161, 0.9057], ["O", 0.8111, 0.7412, 0.812], ["O", 0.8148, 0.9592, 0.7779], ["O", 0.3576, 0.6638, 0.9649], ["In", 0.9748, 0.7616, 0.7875], ["O", 0.5394, 0.9008, 0.684], ["O", 0.9176, 0.1046, 0.6657], ["O", 0.1016, 0.1324, 0.8989], ["O", 0.1857, 0.7936, 0.7979], ["Si", 0.9828, 0.5655, 0.7403], ["O", 0.1697, 0.6726, 0.9129], ["O", 0.1733, 0.8203, 0.9599], ["O", 0.1744, 0.2957, 0.6285], ["In", 0.0213, 0.3278, 0.6516], ["Si", 0.9252, 0.3254, 0.7743], ["O", 0.0105, 0.4964, 0.7674], ["O", 0.4554, 0.1072, 0.7465], ["Si", 0.1572, 0.7694, 0.6992], ["O", 0.3585, 0.3291, 0.6752], ["O", 0.2115, 0.7053, 0.6728], ["O", 0.3355, 0.7163, 0.6268], ["O", 0.7415, 0.9645, 0.9156], ["In", 0.5252, 0.3029, 0.9355], ["O", 0.9993, 0.4757, 0.9601], ["In", 0.4207, 0.4371, 0.8747], ["O", 0.6272, 0.3201, 0.6316], ["O", 0.5048, 0.7078, 0.7931], ["O", 0.3366, 0.3721, 0.8333], ["O", 0.8753, 0.7445, 0.8651], ["In", 0.8307, 0.8488, 0.9367], ["Si", 0.3197, 0.3953, 0.648], ["O", 0.0637, 0.5225, 0.6283], ["O", 0.1072, 0.9472, 0.767], ["O", 0.87, 0.3927, 0.6679], ["O", 0.9625, 0.6105, 0.8204], ["Si", 0.7661, 0.6189, 0.8869], ["In", 0.7642, 0.4905, 0.6579], ["In", 0.8561, 0.7531, 0.7129], ["In", 0.4017, 0.6872, 0.68], ["In", 0.7037, 0.0451, 0.6579], ["O", 0.5278, 0.0483, 0.6312], ["O", 0.4975, 0.0807, 0.8566], ["O", 0.8849, 0.9563, 0.7268], ["In", 0.1721, 0.0624, 0.9336], ["O", 0.8563, 0.1962, 0.963], ["O", 0.3277, 0.4318, 0.7832], ["O", 0.3538, 0.1509, 0.6283], ["O", 0.506, 0.9756, 0.9604], ["O", 0.3718, 0.5564, 0.7166], ["In", 0.2534, 0.6098, 0.8831], ["O", 0.3395, 0.1657, 0.9599], ["O", 0.6814, 0.7277, 0.7408], ["O", 0.762, 0.2565, 0.766], ["O", 0.4875, 0.0165, 0.8025], ["O", 0.9782, 0.9781, 0.8415], ["O", 0.8344, 0.8433, 0.6711], ["In", 0.6839, 0.0965, 0.9353], ["In", 0.5105, 0.4844, 0.7028], ["In", 0.6, 0.8106, 0.8874], ["O", 0.567, 0.1547, 0.91], ["O", 0.9963, 0.0079, 0.9607], ["O", 0.4451, 0.8891, 0.8959], ["In", 0.5441, 0.5652, 0.7689], ["O", 0.4803, 0.1608, 0.6779], ["Si", 0.5918, 0.1221, 0.8282], ["O", 0.2614, 0.4921, 0.6615], ["O", 0.0232, 0.345, 0.6972], ["O", 0.5204, 0.4064, 0.7408], ["O", 0.1403, 0.3349, 0.9632], ["Si", 0.8327, 0.8265, 0.841], ["O", 0.6349, 0.7838, 0.9618], ["O", 0.3786, 0.2145, 0.7931], ["O", 0.9612, 0.3133, 0.8061], ["O", 0.6754, 0.8427, 0.6297], ["O", 0.6977, 0.6917, 0.9058], ["O", 0.7348, 0.1709, 0.6987], ["O", 0.7092, 0.0713, 0.827], ["Si", 0.2913, 0.2907, 0.8025], ["Si", 0.0669, 0.258, 0.8923], ["Si", 0.1299, 0.7116, 0.8285], ["O", 0.109, 0.0294, 0.6774], ["Si", 0.447, 0.0378, 0.8889], ["O", 0.2959, 0.0215, 0.8972], ["In", 0.5318, 0.0259, 0.7167], ["O", 0.849, 0.6845, 0.9601], ["O", 0.8659, 0.4382, 0.7213], ["O", 0.8316, 0.2026, 0.6273], ["In", 0.1833, 0.378, 0.7257], ["Si", 0.4852, 0.6478, 0.9501], ["O", 0.2039, 0.6191, 0.8378], ["O", 0.6636, 0.4909, 0.7882], ["O", 0.1614, 0.8226, 0.8528], ["O", 0.4514, 0.4668, 0.6271], ["In", 0.9948, 0.663, 0.9341], ["In", 0.0954, 0.9377, 0.875], ["O", 0.6502, 0.2822, 0.8201], ["Si", 0.7448, 0.897, 0.7466], ["Si", 0.9758, 0.9974, 0.6603], ["In", 0.0435, 0.0925, 0.7589], ["O", 0.648, 0.5098, 0.864], ["O", 0.0079, 0.2677, 0.7531], ["O", 0.6179, 0.9326, 0.746], ["O", 0.8419, 0.5513, 0.9037], ["Si", 0.1837, 0.6832, 0.6385], ["O", 0.2829, 0.9235, 0.7069], ["Si", 0.8673, 0.3287, 0.6992], ["Si", 0.7051, 0.7408, 0.6502], ["O", 0.6994, 0.8388, 0.8487]]}, "structure_after_r2scan": {"lattice_angstrom": [[9.567, 5.524, 0.0], [-9.567, 5.524, 0.0], [0.0, 0.0, 47.503]], "sites_fractional": [["Ga", 0.0076, 0.5037, 0.5901], ["Ga", 0.1619, 0.8324, 0.59], ["Ga", 0.9998, 0.0014, 0.5907], ["Ga", 0.1697, 0.3307, 0.5897], ["Ga", 0.3361, 0.6731, 0.5895], ["Ga", 0.3338, 0.1649, 0.5909], ["Ga", 0.494, 0.4972, 0.5902], ["Ga", 0.669, 0.8383, 0.5903], ["Ga", 0.5002, 0.0034, 0.5922], ["Ga", 0.6623, 0.3314, 0.5917], ["Ga", 0.8282, 0.6708, 0.592], ["Ga", 0.8324, 0.1709, 0.5901], ["N", 0.1677, 0.669, 0.5754], ["N", 0.332, 0.9969, 0.5775], ["N", 0.1685, 0.1645, 0.5768], ["N", 0.3305, 0.5028, 0.5769], ["N", 0.5043, 0.8403, 0.5775], ["N", 0.4996, 0.3339, 0.5768], ["N", 0.662, 0.6668, 0.5776], ["N", 0.8343, 0.0043, 0.5771], ["N", 0.6643, 0.1691, 0.5769], ["N", 0.8337, 0.5021, 0.5806], ["N", 0.9945, 0.8313, 0.5771], ["N", 0.0038, 0.3353, 0.5773], ["Ga", 0.167, 0.6672, 0.5354], ["Ga", 0.3336, 0.9994, 0.5364], ["Ga", 0.1671, 0.1659, 0.5359], ["Ga", 0.3328, 0.5004, 0.5359], ["Ga", 0.5009, 0.8351, 0.5362], ["Ga", 0.4999, 0.333, 0.5361], ["Ga", 0.666, 0.6667, 0.5362], ["Ga", 0.8336, 0.0006, 0.5361], ["Ga", 0.6658, 0.1667, 0.5361], ["Ga", 0.833, 0.5003, 0.537], ["Ga", 0.9991, 0.8328, 0.5362], ["Ga", 0.0007, 0.3334, 0.536], ["N", 0.0, 0.5, 0.5225], ["N", 0.1667, 0.8333, 0.5225], ["N", 0.0, 0.0, 0.5225], ["N", 0.1667, 0.3333, 0.5225], ["N", 0.3333, 0.6667, 0.5225], ["N", 0.3333, 0.1667, 0.5225], ["N", 0.5, 0.5, 0.5225], ["N", 0.6667, 0.8333, 0.5225], ["N", 0.5, 0.0, 0.5225], ["N", 0.6667, 0.3333, 0.5225], ["N", 0.8333, 0.6667, 0.5225], ["N", 0.8333, 0.1667, 0.5225], ["Ga", 0.0, 0.5, 0.4813], ["Ga", 0.1667, 0.8333, 0.4813], ["Ga", 0.0, 0.0, 0.4813], ["Ga", 0.1667, 0.3333, 0.4813], ["Ga", 0.3333, 0.6667, 0.4813], ["Ga", 0.3333, 0.1667, 0.4813], ["Ga", 0.5, 0.5, 0.4813], ["Ga", 0.6667, 0.8333, 0.4813], ["Ga", 0.5, 0.0, 0.4813], ["Ga", 0.6667, 0.3333, 0.4813], ["Ga", 0.8333, 0.6667, 0.4813], ["Ga", 0.8333, 0.1667, 0.4813], ["N", 0.1667, 0.6667, 0.4678], ["N", 0.3333, 1.0, 0.4678], ["N", 0.1667, 0.1667, 0.4678], ["N", 0.3333, 0.5, 0.4678], ["N", 0.5, 0.8333, 0.4678], ["N", 0.5, 0.3333, 0.4678], ["N", 0.6667, 0.6667, 0.4678], ["N", 0.8333, 1.0, 0.4678], ["N", 0.6667, 0.1667, 0.4678], ["N", 0.8333, 0.5, 0.4678], ["N", 0.0, 0.8333, 0.4678], ["N", 1.0, 0.3333, 0.4678], ["Ga", 0.1667, 0.6667, 0.4266], ["Ga", 0.3333, 1.0, 0.4266], ["Ga", 0.1667, 0.1667, 0.4266], ["Ga", 0.3333, 0.5, 0.4266], ["Ga", 0.5, 0.8333, 0.4266], ["Ga", 0.5, 0.3333, 0.4266], ["Ga", 0.6667, 0.6667, 0.4266], ["Ga", 0.8333, 1.0, 0.4266], ["Ga", 0.6667, 0.1667, 0.4266], ["Ga", 0.8333, 0.5, 0.4266], ["Ga", 0.0, 0.8333, 0.4266], ["Ga", 1.0, 0.3333, 0.4266], ["N", 0.0, 0.5, 0.4132], ["N", 0.1667, 0.8333, 0.4132], ["N", 0.0, 0.0, 0.4132], ["N", 0.1667, 0.3333, 0.4132], ["N", 0.3333, 0.6667, 0.4132], ["N", 0.3333, 0.1667, 0.4132], ["N", 0.5, 0.5, 0.4132], ["N", 0.6667, 0.8333, 0.4132], ["N", 0.5, 0.0, 0.4132], ["N", 0.6667, 0.3333, 0.4132], ["N", 0.8333, 0.6667, 0.4132], ["N", 0.8333, 0.1667, 0.4132], ["Ga", 0.0, 0.5, 0.372], ["Ga", 0.1667, 0.8333, 0.372], ["Ga", 0.0, 0.0, 0.372], ["Ga", 0.1667, 0.3333, 0.372], ["Ga", 0.3333, 0.6667, 0.372], ["Ga", 0.3333, 0.1667, 0.372], ["Ga", 0.5, 0.5, 0.372], ["Ga", 0.6667, 0.8333, 0.372], ["Ga", 0.5, 0.0, 0.372], ["Ga", 0.6667, 0.3333, 0.372], ["Ga", 0.8333, 0.6667, 0.372], ["Ga", 0.8333, 0.1667, 0.372], ["N", 0.1667, 0.6667, 0.3585], ["N", 0.3333, 1.0, 0.3585], ["N", 0.1667, 0.1667, 0.3585], ["N", 0.3333, 0.5, 0.3585], ["N", 0.5, 0.8333, 0.3585], ["N", 0.5, 0.3333, 0.3585], ["N", 0.6667, 0.6667, 0.3585], ["N", 0.8333, 1.0, 0.3585], ["N", 0.6667, 0.1667, 0.3585], ["N", 0.8333, 0.5, 0.3585], ["N", 0.0, 0.8333, 0.3585], ["N", 1.0, 0.3333, 0.3585], ["H", 0.3333, 1.0, 0.337], ["H", 0.1667, 0.1667, 0.337], ["H", 0.3333, 0.5, 0.337], ["H", 0.5, 0.8333, 0.337], ["H", 0.6667, 0.6667, 0.337], ["H", 0.6667, 0.1667, 0.337], ["H", 0.8333, 0.5, 0.337], ["H", 0.0, 0.8333, 0.337], ["H", 1.0, 0.3333, 0.337], ["Ga", 0.0002, 0.4977, 0.0002], ["Ga", 0.1677, 0.8326, 0.9991], ["Ga", 0.0013, 0.0002, 0.9995], ["Ga", 0.1674, 0.3326, 0.001], ["Ga", 0.3331, 0.6633, 0.0034], ["Ga", 0.3343, 0.1652, 0.9989], ["Ga", 0.5002, 0.4982, 0.0002], ["Ga", 0.6619, 0.8263, 0.0011], ["Ga", 0.501, 0.9972, 0.9994], ["Ga", 0.6688, 0.3307, 0.9987], ["Ga", 0.8359, 0.668, 0.9986], ["Ga", 0.8349, 0.167, 0.0022], ["N", 0.1656, 0.6646, 0.0135], ["N", 0.3351, 0.999, 0.0127], ["N", 0.1685, 0.166, 0.0132], ["N", 0.3339, 0.4963, 0.0146], ["N", 0.5004, 0.8325, 0.0147], ["N", 0.5015, 0.3322, 0.0125], ["N", 0.6682, 0.6633, 0.0138], ["N", 0.8307, 0.996, 0.0128], ["N", 0.6661, 0.1638, 0.0136], ["N", 0.8342, 0.4996, 0.0125], ["N", 0.0026, 0.8341, 0.0132], ["N", 0.0005, 0.3332, 0.0149], ["Ga", 0.1658, 0.6666, 0.0547], ["Ga", 0.3334, 0.9997, 0.054], ["Ga", 0.1671, 0.1663, 0.0543], ["Ga", 0.3336, 0.4989, 0.0552], ["Ga", 0.5008, 0.8343, 0.0552], ["Ga", 0.5002, 0.3331, 0.054], ["Ga", 0.6673, 0.6658, 0.0546], ["Ga", 0.8331, 0.999, 0.0544], ["Ga", 0.6659, 0.1662, 0.0545], ["Ga", 0.8332, 0.5002, 0.0539], ["Ga", 0.0003, 0.8332, 0.0541], ["Ga", 0.0004, 0.334, 0.0553], ["N", 0.0, 0.5, 0.0681], ["N", 0.1667, 0.8333, 0.0681], ["N", 0.0, 0.0, 0.0681], ["N", 0.1667, 0.3333, 0.0681], ["N", 0.3333, 0.6667, 0.0681], ["N", 0.3333, 0.1667, 0.0681], ["N", 0.5, 0.5, 0.0681], ["N", 0.6667, 0.8333, 0.0681], ["N", 0.5, 0.0, 0.0681], ["N", 0.6667, 0.3333, 0.0681], ["N", 0.8333, 0.6667, 0.0681], ["N", 0.8333, 0.1667, 0.0681], ["Ga", 0.0, 0.5, 0.1093], ["Ga", 0.1667, 0.8333, 0.1093], ["Ga", 0.0, 0.0, 0.1093], ["Ga", 0.1667, 0.3333, 0.1093], ["Ga", 0.3333, 0.6667, 0.1093], ["Ga", 0.3333, 0.1667, 0.1093], ["Ga", 0.5, 0.5, 0.1093], ["Ga", 0.6667, 0.8333, 0.1093], ["Ga", 0.5, 0.0, 0.1093], ["Ga", 0.6667, 0.3333, 0.1093], ["Ga", 0.8333, 0.6667, 0.1093], ["Ga", 0.8333, 0.1667, 0.1093], ["N", 0.1667, 0.6667, 0.1228], ["N", 0.3333, 1.0, 0.1228], ["N", 0.1667, 0.1667, 0.1228], ["N", 0.3333, 0.5, 0.1228], ["N", 0.5, 0.8333, 0.1228], ["N", 0.5, 0.3333, 0.1228], ["N", 0.6667, 0.6667, 0.1228], ["N", 0.8333, 1.0, 0.1228], ["N", 0.6667, 0.1667, 0.1228], ["N", 0.8333, 0.5, 0.1228], ["N", 0.0, 0.8333, 0.1228], ["N", 1.0, 0.3333, 0.1228], ["Ga", 0.1667, 0.6667, 0.164], ["Ga", 0.3333, 1.0, 0.164], ["Ga", 0.1667, 0.1667, 0.164], ["Ga", 0.3333, 0.5, 0.164], ["Ga", 0.5, 0.8333, 0.164], ["Ga", 0.5, 0.3333, 0.164], ["Ga", 0.6667, 0.6667, 0.164], ["Ga", 0.8333, 1.0, 0.164], ["Ga", 0.6667, 0.1667, 0.164], ["Ga", 0.8333, 0.5, 0.164], ["Ga", 0.0, 0.8333, 0.164], ["Ga", 1.0, 0.3333, 0.164], ["N", 0.0, 0.5, 0.1775], ["N", 0.1667, 0.8333, 0.1775], ["N", 0.0, 0.0, 0.1775], ["N", 0.1667, 0.3333, 0.1775], ["N", 0.3333, 0.6667, 0.1775], ["N", 0.3333, 0.1667, 0.1775], ["N", 0.5, 0.5, 0.1775], ["N", 0.6667, 0.8333, 0.1775], ["N", 0.5, 0.0, 0.1775], ["N", 0.6667, 0.3333, 0.1775], ["N", 0.8333, 0.6667, 0.1775], ["N", 0.8333, 0.1667, 0.1775], ["Ga", 0.0, 0.5, 0.2187], ["Ga", 0.1667, 0.8333, 0.2187], ["Ga", 0.0, 0.0, 0.2187], ["Ga", 0.1667, 0.3333, 0.2187], ["Ga", 0.3333, 0.6667, 0.2187], ["Ga", 0.3333, 0.1667, 0.2187], ["Ga", 0.5, 0.5, 0.2187], ["Ga", 0.6667, 0.8333, 0.2187], ["Ga", 0.5, 0.0, 0.2187], ["Ga", 0.6667, 0.3333, 0.2187], ["Ga", 0.8333, 0.6667, 0.2187], ["Ga", 0.8333, 0.1667, 0.2187], ["N", 0.1667, 0.6667, 0.2322], ["N", 0.3333, 1.0, 0.2322], ["N", 0.1667, 0.1667, 0.2322], ["N", 0.3333, 0.5, 0.2322], ["N", 0.5, 0.8333, 0.2322], ["N", 0.5, 0.3333, 0.2322], ["N", 0.6667, 0.6667, 0.2322], ["N", 0.8333, 1.0, 0.2322], ["N", 0.6667, 0.1667, 0.2322], ["N", 0.8333, 0.5, 0.2322], ["N", 0.0, 0.8333, 0.2322], ["N", 1.0, 0.3333, 0.2322], ["H", 0.3333, 1.0, 0.2536], ["H", 0.1667, 0.1667, 0.2536], ["H", 0.3333, 0.5, 0.2536], ["H", 0.5, 0.8333, 0.2536], ["H", 0.6667, 0.6667, 0.2536], ["H", 0.6667, 0.1667, 0.2536], ["H", 0.8333, 0.5, 0.2536], ["H", 0.0, 0.8333, 0.2536], ["H", 1.0, 0.3333, 0.2536], ["O", 0.0187, 0.8669, 0.9158], ["O", 0.5706, 0.6559, 0.6696], ["O", 0.9172, 0.6669, 0.7483], ["O", 0.1346, 0.6603, 0.725], ["In", 0.6175, 0.9307, 0.7936], ["O", 0.0087, 0.7434, 0.6898], ["Si", 0.4917, 0.1685, 0.644], ["O", 0.9921, 0.3042, 0.9176], ["O", 0.214, 0.4094, 0.886], ["O", 0.9855, 0.9709, 0.6277], ["In", 0.7471, 0.501, 0.8272], ["O", 0.7197, 0.5591, 0.6934], ["O", 0.9618, 0.2252, 0.8667], ["O", 0.7649, 0.6511, 0.6317], ["In", 0.3529, 0.5787, 0.8195], ["Si", 0.0057, 0.3363, 0.9508], ["In", 0.9443, 0.1521, 0.8279], ["O", 0.4358, 0.6371, 0.8619], ["In", 0.3392, 0.8157, 0.938], ["O", 0.1353, 0.7891, 0.6275], ["O", 0.4871, 0.5098, 0.961], ["O", 0.668, 0.3084, 0.9606], ["In", 0.5962, 0.3024, 0.7688], ["O", 0.211, 0.2106, 0.7293], ["O", 0.451, 0.6685, 0.9179], ["In", 0.2907, 0.1263, 0.6994], ["O", 0.1261, 0.1868, 0.8004], ["In", 0.3115, 0.0096, 0.7802], ["O", 0.4115, 0.3235, 0.9058], ["O", 0.8118, 0.7454, 0.8123], ["O", 0.8169, 0.9655, 0.7774], ["O", 0.3586, 0.6658, 0.965], ["In", 0.9747, 0.7657, 0.7875], ["O", 0.541, 0.9034, 0.684], ["O", 0.9197, 0.106, 0.6663], ["O", 0.1028, 0.1376, 0.8988], ["O", 0.1872, 0.8014, 0.798], ["Si", 0.9832, 0.5683, 0.7405], ["O", 0.1713, 0.6738, 0.9133], ["O", 0.175, 0.8223, 0.9603], ["O", 0.1756, 0.2978, 0.6289], ["In", 0.0218, 0.329, 0.6519], ["Si", 0.9261, 0.3291, 0.7746], ["O", 0.0106, 0.5, 0.7677], ["O", 0.4593, 0.1119, 0.7464], ["Si", 0.1578, 0.7702, 0.6992], ["O", 0.3602, 0.3311, 0.6755], ["O", 0.2124, 0.7058, 0.6731], ["O", 0.3357, 0.7153, 0.6272], ["O", 0.7423, 0.969, 0.9161], ["In", 0.5251, 0.3091, 0.9354], ["O", 0.0015, 0.4787, 0.9603], ["In", 0.4215, 0.4432, 0.8746], ["O", 0.6294, 0.3212, 0.6318], ["O", 0.5096, 0.7155, 0.7932], ["O", 0.3387, 0.3784, 0.8331], ["O", 0.8761, 0.7487, 0.8654], ["In", 0.8322, 0.8522, 0.9368], ["Si", 0.3211, 0.3969, 0.6483], ["O", 0.0634, 0.5237, 0.6286], ["O", 0.1075, 0.9532, 0.7675], ["O", 0.8723, 0.3966, 0.6681], ["O", 0.9646, 0.6162, 0.8207], ["Si", 0.7665, 0.6225, 0.887], ["In", 0.7663, 0.4935, 0.658], ["In", 0.8578, 0.7558, 0.7127], ["In", 0.4037, 0.6899, 0.68], ["In", 0.706, 0.0474, 0.6579], ["O", 0.5279, 0.0485, 0.6315], ["O", 0.4989, 0.0853, 0.8566], ["O", 0.8895, 0.9602, 0.7266], ["In", 0.1724, 0.0671, 0.9335], ["O", 0.8573, 0.1996, 0.9631], ["O", 0.3299, 0.4388, 0.783], ["O", 0.3555, 0.1533, 0.6286], ["O", 0.5082, 0.9794, 0.9605], ["O", 0.3754, 0.5624, 0.717], ["In", 0.2551, 0.6149, 0.8827], ["O", 0.3404, 0.1698, 0.96], ["O", 0.6847, 0.7327, 0.7408], ["O", 0.7627, 0.2592, 0.7663], ["O", 0.4878, 0.0223, 0.8025], ["O", 0.9804, 0.9826, 0.8416], ["O", 0.8359, 0.8452, 0.6713], ["In", 0.6853, 0.103, 0.9352], ["In", 0.5128, 0.4883, 0.7029], ["In", 0.6021, 0.8154, 0.8878], ["O", 0.5682, 0.1612, 0.9099], ["O", 0.9978, 0.0098, 0.9611], ["O", 0.4493, 0.8955, 0.8963], ["In", 0.5468, 0.5712, 0.7689], ["O", 0.4825, 0.1638, 0.678], ["Si", 0.5927, 0.1272, 0.8281], ["O", 0.2628, 0.4932, 0.662], ["O", 0.025, 0.3482, 0.6975], ["O", 0.5222, 0.411, 0.741], ["O", 0.1406, 0.3359, 0.9632], ["Si", 0.8346, 0.8314, 0.8413], ["O", 0.6354, 0.7846, 0.962], ["O", 0.3793, 0.22, 0.793], ["O", 0.962, 0.3168, 0.8064], ["O", 0.6779, 0.846, 0.6297], ["O", 0.6982, 0.6954, 0.9059], ["O", 0.7366, 0.1743, 0.6986], ["O", 0.7093, 0.0756, 0.8268], ["Si", 0.2929, 0.2974, 0.8022], ["Si", 0.0672, 0.2625, 0.8921], ["Si", 0.1321, 0.7179, 0.8285], ["O", 0.1105, 0.0301, 0.6778], ["Si", 0.449, 0.0426, 0.889], ["O", 0.2974, 0.0247, 0.8972], ["In", 0.5341, 0.0306, 0.7163], ["O", 0.851, 0.6875, 0.9603], ["O", 0.8669, 0.4408, 0.7216], ["O", 0.8333, 0.2043, 0.6275], ["In", 0.1861, 0.3844, 0.7258], ["Si", 0.4857, 0.649, 0.9501], ["O", 0.2071, 0.626, 0.8375], ["O", 0.6643, 0.4959, 0.7886], ["O", 0.1632, 0.8276, 0.8531], ["O", 0.4528, 0.4689, 0.6274], ["In", 0.9969, 0.6666, 0.9341], ["In", 0.0962, 0.942, 0.8753], ["O", 0.6515, 0.2876, 0.8203], ["Si", 0.7485, 0.9025, 0.746], ["Si", 0.9776, 0.9988, 0.6605], ["In", 0.0455, 0.0986, 0.7587], ["O", 0.6481, 0.5141, 0.8641], ["O", 0.0108, 0.2738, 0.7533], ["O", 0.6218, 0.9386, 0.745], ["O", 0.8414, 0.5544, 0.9039], ["Si", 0.1845, 0.6841, 0.6388], ["O", 0.2828, 0.9247, 0.7071], ["Si", 0.8692, 0.3319, 0.6994], ["Si", 0.7072, 0.7438, 0.6502], ["O", 0.7021, 0.845, 0.8492]]}, "definitions": "The barrier for holes is the channel's valence edge less the insulator's, and that for electrons is the insulator's conduction edge less the channel's. By our own rule, the glass's valence edge passes over one filled level for every 20 anions, which in oxides usually puts it 0.2 to 0.7 eV under the highest, and with nitrogen can put it further. Its conduction edge passes over up to as many empty levels that are spread over fewer than ten atoms.", "run_times": ["r²SCAN and HSE06 on the channel's crystal (4 atoms): 11 s on 16 vCPUs (Intel Xeon).", "melt, quench and vibrations of the glass with PET-MAD, 6 runs (116 atoms): 1,939 to 2,180 s each on 4 vCPUs (AMD EPYC).", "r²SCAN relaxation of the glass in the DFT code, 6 runs (116 atoms): 152 to 757 s each on 16 vCPUs (AMD EPYC, Intel Xeon).", "levels of the glass in the DFT code, once with HSE06 and twice with dielectric-dependent PBE0, 6 runs (116 atoms): 244 to 493 s each on 16 vCPUs (AMD EPYC, Intel Xeon).", "melt and quench of the insulator on the channel with PET-MAD, 10 runs (304 atoms): 893 to 2,188 s each on 16 vCPUs (AMD EPYC, Intel Xeon).", "r²SCAN relaxation of the stack in the DFT code, 10 runs (394 atoms): 337 to 1,380 s each on 16 vCPUs (AMD EPYC, Intel Xeon)."]}